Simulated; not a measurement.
{"step": "IrF6* → IrF5* + F*", "covered_by": "F*, 12 in the cell, or 11.0 a nm²", "face": "Ir(211)", "about": "Part of a network of reactions for the thermal atomic layer deposition of Ir on itself. The slab was cut from the crystal at rev-vdW-DF2's lattice (a = 3.859 Å), and is 8.5 Å thick, with its lowest 50% of atoms held. It has (111) terraces three atoms wide, between (100) steps. In rev-vdW-DF2's tests of this slab with Cl, CO and an adatom, a finer k-mesh than the energies' moved an energy of adsorption by up to 0.008 eV (0.4%), a wider cell (where the site was the same) by 0.009 eV (0.5%), and more held layers by 0.02 eV (1.2%), where the percentages are of those energies' mean size.", "method": "Plane-wave PAW DFT in our DFT code. rev-vdW-DF2 made the structures and vibrations, from starts that learned potentials proposed, and r²SCAN+rVV10, optB88-vdW and RPBE are single points on those structures. optB88-vdW is close kin to rev-vdW-DF2, so their agreement shows little. RPBE has no dispersion, so it binds large fragments too weakly, to the slab and to each other. A star marks what is adsorbed. Energies are electronic, with no zero-point energy unless they say so. PET-MAD ran with D3 dispersion. The slab is Ir72, with its lowest 36 atoms held, in a cell of 1.09 nm² by 25 Å, with a dipole correction. Its k-mesh is 2×2 shifted for structures and 3×3 shifted for energies, which are extrapolated from a Gaussian smearing of 0.2 eV. Each energy had a search for lower electronic states. rev-vdW-DF2's also tested for a magnet, and the other methods have spin only where it found one. In a bond or a structure the slab's atoms are marked (s) and the layer's (l), and z is from the slab's highest atom under the layer alone. Atoms count as bonded within 1.22 times the sum of their covalent radii plus 0.1 Å, and hollows of different stacking aren't told apart. Wavenumbers are with the slab held still, so by the reduced mass the stretch of a bond to one of its atoms is too low, by up to about half where that atom is much the lighter. The layer is held still too, so the stretch of a heavy atom's bond to one of its light atoms can be several times too low. The layer's copies are spectators, and whatever the equation names is added to them. Every structure has that same count, which stay whole on the slab but are arranged anew, and its energy is taken against the layer alone, as its own search arranged it, which needn't be the lowest way. What is added can squeeze the spectators into the rest of a small cell, which can cost more than on a wide face at this coverage. Only a metal atom that is added, bare or in a complex, may bond to spectators, and not if one of its ligands is their like. Any other bond to one counts as another species, and so as another step. Whether such a layer would form, or last at a process's temperature, isn't tested here. Each reactant and product is at its lowest found, in a cell of its own with the whole layer. But IrF6* was sought by landing the free molecule, so a lower form may lie behind a barrier. A path may pass through such a form, and the values still count from the given one.", "the_layer_alone_in_rev-vdW-DF2": {"copies_by_their_bonds": {"F to 2 Ir": 6, "F to 1 Ir": 6}}, "search": "The learned potential PET-MAD began 18 scans and 40 guesses with the bonds half made, tried tops in 64 further arrangements of the spectators, and refined the lowest. A further search put DFT's top on the clean face among the spectators. DFT tried only the lowest few paths, and a lower one may exist. Moves between sites, of the spectators too, are taken to be faster than the step.", "known_errors": ["Against 15 barriers of small molecules on Ru, Rh, Ir and NiAl, derived from measurements (three are those of functionals that match molecular beams, one of them RPBE), the mean absolute error was 0.41 eV (46% of the mean size) in rev-vdW-DF2, 0.50 (55%) in r²SCAN+rVV10, 0.35 (39%) in optB88-vdW and 0.16 (18%) in RPBE. On average rev-vdW-DF2 put the 7 from the gas 0.56 eV (77%) too low, the 5 splittings on the surface 0.29 eV (31%) too low and the 3 recombinations 0.28 eV (22%) too high. In rev-vdW-DF2, 29 differences between them of over 0.2 eV (0.87 on average) were 58% off, and 86% had the right sign. So rev-vdW-DF2 missed our pass mark (0.2 eV and 25%, with differences under 50% off and 85% right in sign). RPBE met it. Trends between faces are barely tested. No measured case had a halogen, a precursor or a large ligand, or was on Mo or a silicide.", "In all 26 whole reactions that were checked against tabulated enthalpies (of metal halides, carbonyls and RuO₄), all four methods put the way from the gaseous precursor to the film too far uphill, by a mean 1.6 to 1.9 eV a molecule (47% to 57% of the mean size). Their spread doesn't show this error, and how it's shared among the steps is unknown.", "That check is of clean faces. Among spectators only two values were checked, water's binding among O on Ru and CO's barrier to burning among O on Rh (with 0.44 of a layer, against the measured 0.5), and the mean absolute error was 0.18 eV (20% of the mean size) in rev-vdW-DF2, 0.33 (37%) in r²SCAN+rVV10, 0.18 (21%) in optB88-vdW and 0.27 (30%) in RPBE. These are too few for a pass.", "A lower arrangement may exist. A fragment that is no step's reactant has seldom had such a start.", "Of 161 random states and tops on covered faces, a search twice as long from another seed found one lower by over 0.1 eV for 29 (18%), by 1.12 eV at most, and only a higher one for 25. It found one for 1 of the 2 that had none.", "In 14 random cases with no spin in the narrower cells, VASP's r²SCAN+rVV10 gave the saddles' heights over their two ends within 0.008 eV of this program's on average (1.0% of their mean size), and 0.04 eV at worst."], "outcome": "The top is a saddle that was converged on DFT's forces, with a negative curvature along its mode. DFT relaxations from its two sides gave the structures before and after it. Those could stop at 0.05 eV/Å, so either may be a shelf and no true minimum.", "top_above_the_reactants_eV": {"covered": {"r²SCAN+rVV10": 1.1, "optB88-vdW": 1.01, "RPBE": 0.9}, "clean": {"rev-vdW-DF2": 0.0, "r²SCAN+rVV10": -0.03, "optB88-vdW": -0.01, "RPBE": 0.03}}, "top_above_the_free_molecule_eV": {"covered": {"r²SCAN+rVV10": -0.28, "optB88-vdW": 0.26, "RPBE": 2.27, "signs": "differ"}, "clean": {"rev-vdW-DF2": -2.92, "r²SCAN+rVV10": -3.5, "optB88-vdW": -3.08, "RPBE": -1.72}}, "rise_of_the_top_from_the_clean_face_eV": {"rev-vdW-DF2": 3.24, "r²SCAN+rVV10": 3.23, "optB88-vdW": 3.34, "RPBE": 4.0, "range": "0.77 eV, 22% of their mean size (0.11 eV without RPBE)", "signs": "agree"}, "rates": {"about": "By transition-state theory, at kT/h over the highest in free energy of the top and the two sides, with no tunnelling, diffusion or count of equivalent paths. Where two fragments meet, a constant is per site, and is to be multiplied by both coverages. The adsorbate's atoms vibrate harmonically on a rigid slab, with imaginary modes and those under 50 cm⁻¹ raised to that, which understates the entropy of what is loosely bound. They leave out the layer's own vibrations and the entropy of its arrangements. The products apart have no energy here, so no rise to them is counted.", "°C": [200, 300, 400], "forward": {"rev-vdW-DF2_zero_point_change_to_the_top_eV": -0.02, "rev-vdW-DF2_prefactor_over_the_top_at_300_°C_per_s": "1.0e+13", "log10_rate_constant_per_s": {"rev-vdW-DF2": [3.5, 5.1, 6.3], "r²SCAN+rVV10": [1.5, 3.5, 4.9], "optB88-vdW": [2.5, 4.3, 5.6], "RPBE": [3.6, 5.2, 6.4], "range": [2.1, 1.7, 1.5], "range_without_RPBE": [2.0, 1.6, 1.4]}}, "from_the_gas": {"about": "Of an ideal gas that is trapped at every collision, and then either leaves or takes this step, on 15 sites a nm². It assumes a free way to where the path begins, which may be a ready hole in the layer, so the real chance may be orders of magnitude lower.", "collisions_per_site_and_s_at_10_Pa": [4600.0, 4200.0, 3900.0], "log10_chance_per_collision_if_the_way_in_is_free": {"rev-vdW-DF2": [-7.7, -6.9, -6.3], "r²SCAN+rVV10": [-1.4, -1.7, -1.9], "optB88-vdW": [-7.1, -6.4, -5.9], "RPBE": [-28.5, -24.1, -21.0], "range": [27.1, 22.4, 19.1], "range_without_RPBE": [6.3, 5.2, 4.4]}}}, "in_rev-vdW-DF2": {"apart": {"IrF6*": "F to 1 Ir (×3)"}, "along_the_path": {"before": {"eV_against_the_top_on_the_structures_mesh": -0.57, "parting_Ir1–F2_Å": 2.02, "bonded": "F to 1 Ir (×3)"}, "top": {"eV_against_the_top_on_the_structures_mesh": 0.0, "parting_Ir1–F2_Å": 2.73, "bonded": "Ir to 1 Ir; F to 1 Ir (×3)"}, "after": {"eV_against_the_top_on_the_structures_mesh": -0.33, "parting_Ir1–F2_Å": 3.46, "bonded": "Ir to 1 Ir; F to 2 Ir; F to 1 Ir (×2)"}}, "at_the_top": {"bonds_to_the_slab_Å": {"Ir1–Ir(s)": [2.78], "F2–Ir(s)": [1.93], "F4–Ir(s)": [2.08], "F6–Ir(s)": [2.08]}, "own_bonds_Å": {"Ir1–F3": 1.89, "Ir1–F4": 2.01, "Ir1–F5": 1.85, "Ir1–F6": 2.02, "Ir1–F7": 1.87}, "bader_charge_e": -0.93, "bader_charges_e": {"Ir1": 1.94, "F2": -0.49, "F3": -0.42, "F4": -0.54, "F5": -0.43, "F6": -0.53, "F7": -0.46}, "work_function_eV": {"the_layer_alone": 7.52, "with_it": 8.28}, "moment_of_the_cell_μB": 1.29, "wavenumbers_cm-1": "120i 39 51 84 94 108 124 160 175 193 213 226 238 376 405 427 455 541 590 632 661", "to_the_nearest_spectators_Å": ["F4–F(l) 2.54", "F7–F(l) 2.63", "F4–F(l) 2.66"], "structure_Å": "Ir1 0.00 0.00 2.46; F2 2.16 1.33 1.45; F3 -1.46 -0.33 3.60; F4 -1.33 -0.84 1.19; F5 1.07 0.78 3.75; F6 -0.91 1.75 2.02; F7 0.73 -1.70 2.77; Ir(s) 1.27 0.40 0.01; Ir(s) -1.10 -0.40 -0.82; Ir(s) -0.82 2.11 -0.03; F(l) -1.69 -3.28 0.57; F(l) 3.20 -1.61 1.86; F(l) -3.80 -1.60 0.56"}}, "notes": ["IrF6* is bound differently on the clean face (Ir to 1 Ir; F to 1 Ir (×3)), so the two faces' values are of unlike states.", "Where a top lies below the reactants or the products, the barrier is only the rise to the higher of those.", "In RPBE the reactant lies above the free molecule at this structure, so barriers and rates from that state mean little there."], "doubts": ["Some of these results are doubtful; see the notes after them."], "notes_on_the_results": {"doubts": ["In rev-vdW-DF2 1 of 5 starts of IrF6* on the clean face didn't stay as they were. The lowest of those became IrF5* + F*, 0.66 eV below the given state, which may be short-lived."]}, "run_times": ["a search for a fragment's layers with the learned potential PET-MAD (98 atoms): 3,313 s on 16 vCPUs (AMD EPYC).", "anneals by molecular dynamics, and relaxations with a learned potential, and not DFT (84 atoms): 93 s on one shared H100.", "relaxations with a learned potential, and not DFT (84 atoms): 2 s on one shared H100.", "rev-vdW-DF2 relaxation of a slab in our DFT code, 5 runs (84 atoms): 61 to 408 s each on 16 vCPUs (AMD EPYC, Intel Xeon).", "rev-vdW-DF2 single point on a slab in our DFT code, with a search for lower electronic states, 3 runs (84 to 91 atoms): 45 to 462 s each on 16 vCPUs (AMD EPYC).", "a search for a fragment's poses with the learned potential PET-MAD (79 atoms): 738 s on 16 vCPUs (AMD EPYC).", "a search for a step's saddles with the learned potential PET-MAD, 3 runs (79 to 91 atoms): 611 to 1,591 s each on 16 vCPUs (AMD EPYC, Intel Xeon).", "a search for a fragment's poses among spectators with the learned potential PET-MAD (91 atoms): 1,007 s on 16 vCPUs (AMD EPYC).", "rev-vdW-DF2 search for a saddle and its ends in our DFT code, with the learned potential PET-MAD choosing the steps, 3 runs (91 atoms): 730 to 1,632 s each on 16 vCPUs (Intel Xeon).", "r²SCAN+rVV10 single point on a slab in our DFT code, with a search for lower electronic states, 2 runs (84 to 91 atoms): 253 to 486 s each on 16 vCPUs (AMD EPYC).", "optB88-vdW single point on a slab in our DFT code, with a search for lower electronic states, 2 runs (84 to 91 atoms): 56 to 422 s each on 16 vCPUs (AMD EPYC).", "RPBE single point on a slab in our DFT code, with a search for lower electronic states, 2 runs (84 to 91 atoms): 64 to 877 s each on 16 vCPUs (AMD EPYC, Intel Xeon).", "rev-vdW-DF2 force constants of an adsorbate by finite differences in our DFT code, 2 runs (91 atoms): 707 to 725 s each on 16 vCPUs (AMD EPYC)."]}